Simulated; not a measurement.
{"property": "binding of a point defect to a dislocation", "host": "BN", "host_structure": "zinc-blende", "dislocation": "perfect screw dislocation", "burgers_vector": "1/2⟨110⟩, 2.55 Å long", "line": "⟨110⟩", "form": "another bonding, which relaxed from the start 'shuffle set, in the middle of a six-membered ring' (rings as seen along the line)", "defect": "C in place of N", "series": ["Substitutes for N, and its vacancy, at the perfect screw dislocation (glide set) in c-BN, by defect", "C in place of N at the dislocations of c-BN, by dislocation"], "definition": "The defect's energy in the perfect crystal less that at its best place found at the core, each over the same cell without it, so that a positive value means attraction. The defect is defined by the atoms added and removed, and may take any shape. The main value has the Fermi level at the middle of each method's own gap, and on each side the charge that HSE06 makes stable there, among those found. The cores' own bands keep their filling.", "cell": "A periodic cell of 576 atoms, 10.2 Å long along the line, has two straight dislocations of opposite sign. Each lies 13 Å from the nearest other, and the cell was strained to cancel its mean stress, except along the line. They were begun undissociated, and the cell is too small for widely split partials. One dislocation takes the defect.", "method": "Plane-wave PAW DFT in our DFT code, at 0 K, with no vibrations or spin–orbit coupling. Every run has a cutoff of 330 eV (the middle of its fade, and below the program's default for many elements) and Gaussian smearing of 0.01 eV. r²SCAN relaxed the structures, at its own lattice. The values in HSE06 and a dielectric-dependent r²SCAN hybrid (22.4% exact exchange, which is 1/ε∞ in r²SCAN) are single points on those. Each supercell's energy follows our DFT code's search for lower electronic states, magnetic ones included. The reference is a perfect supercell of 576 atoms with the same length along the line. Forces are under 0.02 eV/Å, at the k-point (¼, ¼, ¼). Charged cells have Kumagai and Oba's correction, with r²SCAN's static permittivity (a mean of 6.9), and the two cells are aligned by the potential at the atoms farthest from the cores. A charge counts only where our own test finds its carriers bound to the defect, and not spread through the cell or along a core. A carrier that only a hybrid's own relaxation would trap is missed.", "search": "At the core the learned potential PET-MAD made 53 relaxations, from unlike sites and from random leaps. At each charge of the main search another learned potential relaxed 28 starts. DFT relaxed 16 structures: the lowest of those and some sites picked for their strain or bonding, and at other charges its own lowest and some with a bond opened. The perfect crystal was searched likewise, with 5 in DFT.", "known_errors": "This kind of calculation missed its small check against measurements. In Si, r²SCAN binds neutral O 44% and neutral B 90% more strongly than measured, and neutral Au 53% more weakly, though measurements average over sites. A weaker check of sites, mostly against images of nitride alloys, passed with 9 of 10: in eight cases in GaN, AlN and diamond (four from one experiment) r²SCAN puts the solute on the observed side of the core, as its size alone would, and in GaN it picks the dislocation that gathers more Al, but not the one that gathers more Mg. Binding energies in other hosts, and the charge levels, are unchecked. In 15 repeats, a cell with 1.8 times the atoms changed r²SCAN's binding by 0.025 eV (3%) on average, and by up to 0.08 eV (20%) for a charged dopant in GaAs. In 5, a longer line changed it by 0.016 eV (1%) on average. In 29 random cases, two searches from different seeds, one twice as wide and neither with exchanges of atoms, gave main values within 0.05 eV in 25. For a vacancy and an interstitial in SiC they differed by 0.6 and 0.7 eV (19 and 66%). In 6 cases the energy at some charge differed by over 0.1 eV, so the other charges and the levels are less sure. On 67 bindings in 14 semiconductors, r²SCAN in VASP differed by 0.024 eV (2%) on average, and at most by 0.18 eV (43%), for Cu in InP. That leaves out five in which VASP ended in another spin state, and those in which it gave no value. In 58 tests of r²SCAN, PBEsol and RPBE on small cells, these settings gave forces within 0.5% of those at 600 eV with the default cores.", "charge": {"at_the_core": -1, "in_the_perfect_crystal": -1}, "binding_energy_eV": {"r²SCAN": 0.58, "HSE06": 0.58, "dielectric-dependent r²SCAN hybrid": 0.59}, "agreement": "All find attraction. They span 0.01 eV, or 2% of their mean size.", "by_charge": {"+3": {"r²SCAN at the core": "leaves holes in a band", "r²SCAN in the perfect crystal": "leaves holes in a band"}, "+1": {"r²SCAN at the core": "3 B + 1 N at 1.49–1.67 Å, 0.0 μB", "r²SCAN in the perfect crystal": "4 B at 1.55–1.79 Å, 0.0 μB, and metastable, as freeing carriers to a band gains 0.07 eV"}, "0": {"r²SCAN at the core": "4 B at 1.49–1.64 Å, 1.0 μB", "r²SCAN in the perfect crystal": "4 B at 1.56–1.71 Å, 1.0 μB", "binding_eV": {"r²SCAN": 1.86, "HSE06": 1.83}}, "−1": {"r²SCAN at the core": "4 B at 1.51–1.62 Å, 0.0 μB", "r²SCAN in the perfect crystal": "4 B at 1.55 Å, 0.0 μB", "binding_eV": {"r²SCAN": 0.58, "HSE06": 0.58}}}, "charge_levels": {"about": "Transitions between the charges that count, in eV above the perfect crystal's valence edge, so with no shallow, hydrogen-like ones. HSE06 has only the charges that r²SCAN makes stable, or nearly so, in or near its gap, at the core or in the crystal. The core's are given only within the window in which the clean core stays neutral, as judged by the clean array's bands and by opening or forming a bond to trap two carriers, with like trials of one.", "r²SCAN": {"crystal's_gap": 5.0, "in_the_perfect_crystal": {"0/−1": 0.57}, "window": [1.66, 3.68], "at_the_core": {"0/−1": 1.86}, "binding_eV_with_the_Fermi_level_at_the_window's_ends": [0.77, 0.58]}, "HSE06": {"crystal's_gap": 5.79, "in_the_perfect_crystal": {"+1/0": 0.04, "0/−1": 0.98}, "window": [1.71, 4.51], "at_the_core": {"+1/−1": 2.3}, "binding_eV_with_the_Fermi_level_at_the_window's_ends": [1.76, 0.58]}}, "by_place": {"about": "r²SCAN's binding at each unlike place that it relaxed, with the charge −1 there and in the perfect crystal.", "columns": ["x from the core's middle (Å)", "y", "the clean site's volume (% over the crystal's)", "nearest atoms", "binding (eV)"], "rows": [[-1.9, -0.2, 1.5, "4 B at 1.51–1.62 Å", 0.58], [-2.7, 1.9, 0.2, "4 B at 1.55–1.56 Å", 0.33], [1.8, 1.8, 4.9, "4 B at 1.48–1.65 Å", 0.05], [-6.2, -6.5, 0.4, "4 B at 1.55–1.56 Å", 0.03, "between the dislocations"], [2.7, -0.3, -1.1, "4 B at 1.53–1.59 Å", -0.41], [0.5, -0.4, 11.2, "3 B at 1.39–1.53 Å", -1.06]]}, "structures_in_r²SCAN": {"about": "Of the main states. Atoms are given in Å from the guest, with z along the line, and at the core y normal to {111}. The crystal's nearest neighbours are 1.56 Å apart. A Löwdin charge depends on its basis, and suits only a comparison of the two places.", "clean_core": {"period_ang": 2.55, "in_5.11_ang_of_line": {"rings_of_3_4_5_or_7_atoms": {}, "atoms_without_their_four_usual_neighbours": {"B bonded to 3 N": 2, "N bonded to 3 B": 2}}, "shortest_and_longest_bonds_ang": {"B–N": [1.35, 1.72]}, "least_and_greatest_bond_angle_deg": [99, 122]}, "at_the_core": {"ang_from_the_core's_middle": 1.9, "clean_site's_Voronoi_volume_percent_over_the_crystal's": 1.5, "clean_site's_neighbours": {"B": 4}, "electron's_potential_energy_at_the_clean_site_over_the_far_atoms'_eV": -0.42, "nearest_atoms": "4 B at 1.51–1.62 Å", "ang_off_its_site": 0.01, "host_atoms_that_moved_over_0.3_bonds": 0, "Lowdin_charge_e": -0.48, "moment_added_to_the_cell_muB": 0.0, "charge_correction_eV": 0.16, "atoms": ["C 0.00 0.00 0.00", "B 1.36 0.60 -0.26", "B -0.79 0.54 1.19", "B 0.08 -1.56 0.26", "B -0.76 0.52 -1.33", "N 0.88 -2.14 -0.84", "N -0.81 2.11 1.01", "N 2.48 -0.17 -0.29", "N -1.40 -2.13 0.24", "N -2.22 -0.03 -1.29", "N -2.23 -0.02 1.28", "N -0.01 0.00 2.58", "N -0.01 0.01 -2.59", "N 1.45 2.09 -0.54", "B 1.32 0.58 2.25", "N -0.80 2.10 -1.56", "B 0.09 -1.58 -2.27"]}, "in_the_perfect_crystal": {"nearest_atoms": "4 B at 1.55 Å", "ang_off_its_site": 0.0, "host_atoms_that_moved_over_0.3_bonds": 0, "Lowdin_charge_e": -0.48, "moment_added_to_the_cell_muB": 0.0, "charge_correction_eV": 0.17, "atoms": ["C 0.00 0.00 0.00", "B -0.73 0.52 1.27", "B -0.73 0.52 -1.27", "B 0.00 -1.55 0.00", "B 1.46 0.52 0.00", "N 0.00 0.00 2.57", "N 0.00 0.00 -2.57", "N 0.74 -2.10 1.29", "N 0.74 -2.10 -1.29", "N 2.23 0.00 1.29", "N 2.23 0.00 -1.29", "N -1.49 -2.10 0.00", "N 1.49 2.10 0.00", "N -2.23 0.00 1.29", "N -2.23 0.00 -1.29", "N -0.74 2.10 1.29", "N -0.74 2.10 -1.29"]}}, "run_times": ["r²SCAN relaxation of the host alone in the dipole's cell, with a search for lower electronic states, in our DFT code (576 atoms): 15 s on one H100.", "a search of a defect's sites and shapes, with the learned potential PET-MAD, 2 runs (576 atoms): 415 to 729 s each on 16 vCPUs (AMD EPYC 9755).", "r²SCAN relaxation of the defect in the dipole's cell, with a search for lower electronic states, in our DFT code, 16 runs (576 atoms): 14 to 109 s each on one H100.", "relaxations with a learned potential, and not DFT, 8 runs (576 atoms): 7 to 14 s each on one shared H100.", "r²SCAN relaxation of the host after the guest has left, in the dipole's cell, with a search for lower electronic states, in our DFT code, 2 runs (576 atoms): 17 to 23 s each on one H100.", "HSE06 single point of the defect in the dipole's cell, with a search for lower electronic states, in our DFT code, 3 runs (576 atoms): 25 to 28 s each on one H100.", "HSE06 single point of the host alone in the dipole's cell, with a search for lower electronic states, in our DFT code (576 atoms): 22 s on one H100.", "r²SCAN relaxation of carriers that the clean core traps, in the dipole's cell, with a search for lower electronic states, in our DFT code, 8 runs (576 atoms): 23 to 86 s each on one H100.", "HSE06 single point of carriers that the clean core traps, in the dipole's cell, with a search for lower electronic states, in our DFT code (576 atoms): 24 s on one H100.", "dielectric-dependent r²SCAN hybrid single point of the defect in the dipole's cell, with a search for lower electronic states, in our DFT code (576 atoms): 29 s on one H100.", "dielectric-dependent r²SCAN hybrid single point of the host alone in the dipole's cell, with a search for lower electronic states, in our DFT code (576 atoms): 36 s on one H100.", "r²SCAN relaxation of the host alone in the perfect supercell, with a search for lower electronic states, in our DFT code (576 atoms): 13 s on one H100.", "r²SCAN relaxation of the defect in the perfect supercell, with a search for lower electronic states, in our DFT code, 5 runs (576 atoms): 15 to 36 s each on one H100.", "HSE06 single point of the defect in the perfect supercell, with a search for lower electronic states, in our DFT code, 3 runs (576 atoms): 27 to 33 s each on one H100.", "HSE06 single point of the host alone in the perfect supercell, with a search for lower electronic states, in our DFT code (576 atoms): 31 s on one H100.", "dielectric-dependent r²SCAN hybrid single point of the defect in the perfect supercell, with a search for lower electronic states, in our DFT code (576 atoms): 30 s on one H100.", "dielectric-dependent r²SCAN hybrid single point of the host alone in the perfect supercell, with a search for lower electronic states, in our DFT code (576 atoms): 41 s on one H100."]}